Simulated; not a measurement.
{"formula": "Tl2TeI6", "space_group": "P2_1/c", "property": "an insulator's quasiparticle gap, as photoemission measures it", "method": {"name": "G₀W₀, starting from the crystal as relaxed in r²SCAN+rVV10", "program": "dft", "settings": {"start": "r²SCAN"}, "as_run": ["G₀W₀ from r²SCAN, by the DFT code, on the structure that r²SCAN+rVV10 relaxed in the DFT code, with the screening's full dependence on frequency and without spin–orbit coupling or phonons."], "by_quantity": ["band gap, least direct gap: G₀W₀ from r²SCAN"], "in_general": "One step of many-body perturbation theory corrects a starting functional's band edges for screened exchange and correlation. Excitons, phonons and spin–orbit coupling, which usually lower absorption edges, are left out. Started from r²SCAN it averaged 0.1 eV above 24 simple solids' measured gaps, and started from HSE06 0.3, scattering by 0.2. From r²SCAN, shallow filled d levels left gaps too narrow, by 1.4 eV in CuCl and 0.5 in ZnO, probably partly because our basis is incomplete. The DFT code calculates the quasiparticle levels. Our own scripts extrapolate them in plane waves and k-points, interpolate the corrections onto the crystal's denser bands, and for heavy atoms may estimate spin–orbit coupling from its effect in r²SCAN."}, "notes": ["G₀W₀ from r²SCAN, by the DFT code, on the structure that r²SCAN+rVV10 relaxed in the DFT code, with the screening's full dependence on frequency and without spin–orbit coupling or phonons."], "caution": "Some of these results are doubtful; see the notes after them.", "structure": {"cell": {"a": 7.682, "b": 8.34, "c": 13.541, "beta": 123.75}, "sites": [["Tl", "4e", 0.2903, 0.096, 0.753], ["Te", "2a", 0, 0, 0], ["I", "4e", 0.1619, 0.0061, 0.2553], ["I", "4e", 0.2266, 0.6947, 0.0394], ["I", "4e", 0.3616, 0.1917, 0.0443]], "relaxed_in": "r²SCAN+rVV10", "starting_structure": "a measured one from the Crystallography Open Database"}, "values": {"band_gap_by_G₀W₀_from_r²SCAN_in_eV": 2.43, "least_direct_gap_by_G₀W₀_from_r²SCAN_in_eV": 2.56, "excess_of_the_least_direct_gap_over_the_band_gap_by_G₀W₀_from_r²SCAN_in_eV": 0.13}, "notes_on_the_results": {"notes": ["Band gap by G₀W₀: 2.43 eV, indirect, from a point near k = (0, 0.17, 0.17) to the zone-boundary point k = (0.5, 0, 0). The least direct gap is 2.56 eV, at the zone-boundary point k = (0.5, 0, 0). Here k is in the reciprocal axes of the conventional cell.", "In r²SCAN without rVV10, G₀W₀'s two edge states lie 1.70 eV apart. With bare exact exchange in place of r²SCAN's exchange and correlation they would lie 6.6 eV apart, so screening takes back 4.1 eV. The quasiparticles' weights Z are 0.75 at the top and 0.77 at the bottom.", "Convergence: 8 k-points, with the screening and the empty bands cut off at 100 eV, give an unconverged 2.45 eV. Extrapolating the mesh, from 4 and 8 points, changes that by −0.02 eV. Extrapolating the basis, by runs with harder PAW files and cutoffs of up to 260 eV on a coarser mesh, and by a remainder that is fitted to higher cutoffs in small cells, changes it by 0.00 eV. An edge lies between the mesh's points, where the correction is interpolated. The numerical error is about ±0.06 eV, mostly from the basis.", "Spin–orbit coupling narrows r²SCAN's gap by 0.21 eV, and with its effect on each edge G₀W₀ would give about 2.23 eV."], "on_the_method": {"caveats": ["An edge lies between the mesh's points, where the correction is interpolated. The numerical error is about ±0.06 eV, mostly from the basis."], "uncertainty_of_the_calculation": {"band gap": "0.06 eV"}}}, "run_times": {"this_calculation": ["G₀W₀@r²SCAN quasiparticle energies with their ground state, 2 runs (18 atoms): 26 s (4 k-points, 1,782 bands, 100 eV screening cutoff) and 92 s (1 k-point, 3,632 bands, 165 eV screening cutoff) on 16 vCPUs.", "G₀W₀@r²SCAN quasiparticle energies with their ground state, 2 runs (18 atoms): 29 s (8 k-points, 1,782 bands, 100 eV screening cutoff) and 2.4 min (1 k-point, 7,027 bands, 260 eV screening cutoff) on 60 vCPUs (AMD EPYC).", "G₀W₀@r²SCAN quasiparticle energies with their ground state, 2 runs (18 atoms, 1 k-point): 36 s (1,782 bands, 100 eV screening cutoff) and 63 s (1,922 bands, 105 eV screening cutoff) on 4 vCPUs (AMD EPYC).", "r²SCAN+rVV10 single point with band energies, 2 runs (18 atoms, 18 k-points, bands at 2 k-points): 20 to 29 s each on 4 vCPUs.", "r²SCAN single point (18 atoms, 18 k-points): 16 s on 4 vCPUs (AMD EPYC).", "r²SCAN single point (18 atoms, 60 k-points): 14 s on 16 vCPUs (Intel Xeon).", "r²SCAN single point with band energies, 3 runs (18 atoms, 18 k-points): from 14 s (bands at 17 k-points) to 21 s (bands at 64 k-points) on 16 vCPUs, summing to 52 s.", "r²SCAN single point with band energies (18 atoms, 18 k-points, bands at 2 k-points): 28 s on 4 vCPUs (Intel Xeon).", "r²SCAN+SOC single point with band energies (18 atoms, 18 k-points, with a search for the band edges over many further k-points): 1.9 min on 16 vCPUs (Intel Xeon).", "Together these used 4.4 vCPU-hours."]}}